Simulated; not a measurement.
{"formula": "BaZn2(PO4)2", "space_group": "P2_1/c", "property": "point defect", "of": {"defect": "Ba vacancy"}, "method": {"name": "HSE06 supercell at one k-point, with the atoms held where r²SCAN left them after a search in PBEsol, and corrected for its size", "program": "VASP 6.6.1, with our DFT code for the band gap and the permittivities, and pydefect 0.10.1 for the correction", "known_error": "This sort of defect wasn't checked systematically, but donors' levels deeper than 0.1 eV were 0.3 eV from measured ones on average, and anion vacancies' 0.5 eV; it binds localised holes less deeply than our study in r²SCAN, by up to 2 eV in the widest gaps."}, "notes": ["Charges from +2 to −2 were calculated, in a supercell of 104 atoms whose images lie 12.4 Å apart. There, at one mean-value k-point, away from Γ, VASP relaxed 48 defect structures with PBEsol, and then, with r²SCAN, the best at each charge that the defect held. A relaxation stops, often at its first step in the second functional, once it is predicted to gain under 4 meV more in the first or 8 meV in the second, and that gain is counted. One that runs out of steps may have up to 50 meV left. The size correction (after Kumagai and Oba) uses a static permittivity of 6.7 to 7.2 by axis.", "Only the nearest neighbours are listed, so longer bonds may be left out.", "The remaining notes are on the crystal's structure and ground state.", "The gap in r²SCAN is typically 20 to 30% too narrow, by our tests."], "caution": "Some of these results are doubtful; see the notes after them.", "structure": {"cell": {"a": 8.594, "b": 9.773, "c": 9.141, "beta": 91.41}, "sites": [["Ba", "4e", 0.2466, 0.0843, 0.1041], ["Zn", "4e", 0.085, 0.6814, 0.0586], ["Zn", "4e", 0.4271, 0.0745, 0.7102], ["P", "4e", 0.0578, 0.0888, 0.742], ["P", "4e", 0.4528, 0.7029, 0.0734], ["O", "4e", 0.0058, 0.0513, 0.3076], ["O", "4e", 0.045, 0.6328, 0.6294], ["O", "4e", 0.0521, 0.1921, 0.6159], ["O", "4e", 0.226, 0.0799, 0.8042], ["O", "4e", 0.297, 0.6528, 0.0096], ["O", "4e", 0.4216, 0.1933, 0.5443], ["O", "4e", 0.4446, 0.6462, 0.6237], ["O", "4e", 0.4947, 0.1111, 0.2962]], "relaxed_in": "r²SCAN", "starting_structure": "a measured one from the Crystallography Open Database"}, "values": {"host_band_gap_eV": 6.11, "stable_charges": null, "transition_levels": [{"charges": "+2/0", "above_valence_band_eV": null, "below_conduction_band_eV": null}, {"charges": "0/-1", "above_valence_band_eV": 0.82, "below_conduction_band_eV": 5.29}, {"charges": "-1/-2", "above_valence_band_eV": 1.31, "below_conduction_band_eV": 4.8}]}, "ground_state": {"method": "r²SCAN", "program": "our DFT code", "energy_above_hull_meV_per_atom": 0, "magnetic_order": "none"}, "notes_on_the_results": {"notes": ["VASP then ran HSE06 on four of the defect's structures and on the perfect cell, with the atoms held. Those are the states that were stable in r²SCAN or might become so, and the hybrid hasn't tested any other charge. The valence-band top is the perfect cell's highest level, moved by r²SCAN's step from its k-point to the true top, and the gap of 6.1 eV is HSE06's by our DFT code.", "As the Fermi level rises through the gap, the defect's charge seems to go from +2 to 0, then −1, then −2. (+2/0) isn't settled: at a charge of +1, its electron might trap itself in so polar a crystal, and no distortion that would trap it was calculated. Whatever that state's energy, the charges +2 and 0 cross 0.34 eV above the valence-band top and 5.78 eV below the conduction-band bottom. The charge of 0 may not be stable at all, since the state at a charge of +1 may lie lower. (0/−1) lies 0.82 eV above the valence-band top and 5.29 eV below the conduction-band bottom. (−1/−2) lies 1.31 eV above the valence-band top and 4.80 eV below the conduction-band bottom.", "Counting from the valence-band top, the study from r²SCAN's energies, in the same gap, has (+2/0) not settled; (0/−1) not settled; (−1/−2) at 2.29 eV. That study's energy at a charge of −1 isn't plain r²SCAN's, whose self-interaction tends to spread a carrier. The trapped hole's energy is taken from its orbital, as calculated in the same structure without that carrier. Not all of that study's levels are settled.", "At a charge of −2, its 8 nearest O (at first 2.71 to 3.29 Å away) move by up to 0.2 Å outwards. At a charge of −1, with one unpaired electron and 87% of the atoms' spin on two O, its 8 nearest O (at first 2.71 to 3.29 Å away) move by up to 0.3 Å outwards. At a charge of 0, its 8 nearest O (at first 2.71 to 3.29 Å away) move by up to 0.3 Å outwards and 0.1 Å inwards, and two O have formed a bond of 1.55 Å. At a charge of +2, one O atom nearby moves 1.3 Å towards the site, and then has 1 P at 1.52 Å, while 4 other O atoms move 0.9 to 1.2 Å, and 4 atoms have between them formed 2 O–O bonds of 1.53 Å.", "At a charge of 0, HSE06 leaves a force of 1.6 eV/Å, net of any in the perfect cell, on an atom, so that state might gain up to some tenths of an eV by relaxing. With self-interaction taken out, the study in r²SCAN traps a hole 2.29 eV from the valence-band top, at a charge of −1. Methods can differ by half an eV or more on such a carrier, even on one structure.", "At a charge of +2 at least one starting structure didn't settle, or rearranged the whole cell, and is left out. At a charge of 0 or above, the vacancy's holes can bond the anions around it in many ways. So further starting structures brought those anions together, or moved one towards the empty site. The most promising new structures, if any, were also relaxed in r²SCAN, and count where it finds them clearly lower. A still lower one isn't ruled out.", "The study in r²SCAN has these doubts, which the hybrid hasn't tested. With the Fermi level at the valence-band top, Zn on Ba's site and a distant vacancy of Zn together cost 1.5 eV less, so there this vacancy may turn into such a pair.", "HSE06 often makes so wide a gap too narrow, by a few tenths of an eV or, in the widest, by over 2 eV, so levels may lie further from one edge or both than is given, and one just inside the true gap may be missed."]}, "run_times": {"this_property": ["Our DFT code, r²SCAN single point (52 atoms, 16 k-points): 14 s on 16 vCPUs (AMD EPYC).", "Our DFT code, HSE06 single point (52 atoms, 8 k-points): 2.9 min on 32 vCPUs (AMD EPYC).", "Our DFT code, r²SCAN single point with band energies (52 atoms, 36 k-points, bands at 4 k-points): 22 s on 16 vCPUs (AMD EPYC).", "Our DFT code, r²SCAN DFPT Γ-point phonons, permittivity and Born charges with their ground state (52 atoms, 16 k-points, further k-points of its own for the field's response): 4.6 min on 16 vCPUs (AMD EPYC).", "pydefect, finite-size charge corrections, 53 runs: 2 to 5 s each on 4 vCPUs, summing to 2.4 min.", "Its runs, timed or not, include those on the perfect crystal, and the semilocal search for the defect's structures."]}}